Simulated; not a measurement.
{"formula": "BiIn3Te6", "space_group": "P2_1/m", "property": "point defect", "of": {"defect": "interstitial In"}, "method": {"name": "r²SCAN+rVV10 supercell at one k-point, searched from several starting structures in PBEsol, corrected for its size, and set against HSE06's band edges", "program": "VASP 6.6.1, with our DFT code for the band edges and the permittivity, and pydefect 0.10.1 for the correction", "known_error": "This sort of defect wasn't checked systematically, but donors' levels deeper than 0.1 eV were 0.4 eV from measured ones on average, and anion vacancies' 0.6 eV; formation energies were 0.5 eV off for Schottky and Frenkel pairs, nearly all in halides, and a like calculation of neutral oxygen vacancies was 0.8 eV off; those tests had no host whose gap r²SCAN closes."}, "notes": ["The remaining notes are on the crystal's structure and ground state.", "Without spin–orbit coupling, the gap in r²SCAN+rVV10 of a compound of Pb, Bi or Po can be far wider than the real one, as it is in PbTe and Bi₂Te₃."], "caution": "Some of these results are doubtful; see the notes after them.", "structure": {"cell": {"a": 12.458, "b": 4.265, "c": 13.889, "beta": 116.92}, "sites": [["Bi", "2e", 0.2268, 0.25, 0.2398], ["In", "2e", 0.2086, 0.25, 0.9373], ["In", "2e", 0.4576, 0.25, 0.6641], ["In", "2e", 0.8454, 0.25, 0.3108], ["Te", "2e", 0.0066, 0.25, 0.7225], ["Te", "2e", 0.2067, 0.25, 0.5665], ["Te", "2e", 0.4352, 0.25, 0.1875], ["Te", "2e", 0.6366, 0.25, 0.5903], ["Te", "2e", 0.6503, 0.25, 0.1016], ["Te", "2e", 0.8723, 0.25, 0.961]], "relaxed_in": "r²SCAN+rVV10", "starting_structure": "a calculated one from the Alexandria database"}, "values": {"host_band_gap_eV": 0.24, "stable_charges": [1, 0], "transition_levels": [{"charges": "+1/0", "above_valence_band_eV": 0.24, "below_conduction_band_eV": 0.0, "kind": "shallow donor"}], "formation_energy_with_fermi_level_at_valence_band_top_eV": {"+2": 1.12, "+1": 0.99, "0": 1.23, "-1": 1.57}, "formation_energy_with_fermi_level_in_mid_gap_eV": 1.11, "growth_for_these_energies": {"favours_the_defect": "most", "chemical_potentials_from_elements_at_0_K_eV": {"In": -0.64}, "in_equilibrium_with": ["the phases into which the crystal would decompose, in its place", "solid In₂Te₃ from our own calculations", "solid In₇Te₁₀ from the Materials Project"]}, "opposite_growth": {"chemical_potentials_from_elements_at_0_K_eV": {"In": -1.03}, "in_equilibrium_with": ["the phases into which the crystal would decompose, in its place", "solid In₂Te₃ from our own calculations", "solid In₂Te₅ from the Materials Project"], "adds_to_formation_energy_eV": 0.39}}, "ground_state": {"method": "r²SCAN+rVV10", "program": "our DFT code", "energy_above_hull_meV_per_atom": 69, "magnetic_order": "none"}, "notes_on_the_results": {"notes": ["Charges from +3 to −1 were calculated, in a supercell of 60 atoms whose images lie 12.5 Å apart. There, at one mean-value k-point, away from Γ, VASP relaxed 14 defect structures with PBEsol, and then, with r²SCAN+rVV10, the best at each charge that the defect held. A relaxation stops, often at its first step in the second functional, once it is predicted to gain under 4 meV more in the first or 8 meV in the second, and that gain is counted. One that runs out of steps may have up to 50 meV left. The size correction (after Kumagai and Oba) uses a static permittivity of 19 to 107 by axis, from our DFT code's perturbation theory with r²SCAN. That functional gives this crystal a direct gap of only 0.51 eV, so the permittivity is a rough one, from a coarse k-mesh that avoids the points of high symmetry.", "Aligned by the mean electrostatic potential, HSE06's valence-band top lies 0.12 eV below r²SCAN+rVV10's, and its conduction-band bottom 0.07 eV above r²SCAN+rVV10's, whose gap is 0.05 eV with the supercell's settings. Spin–orbit coupling is left out, and may narrow that gap by up to about 1 eV. Unless it is said below, a deep level stays put while those edges move, so its depth changes by that edge's shift.", "The level (+1/0) is shallow: no deeper state of its electron was found by a search that began in PBEsol, and a hydrogen-like model with a calculated band mass of 0.19 free-electron masses binds it by under 0.01 eV. No negative state was found to be stable in the gap (though the crossing (+1/−1) lies only 0.05 eV inside the conduction band).", "At a charge of +1, it has 1 In at 2.79 Å and 3 Te at 2.80 to 2.92 Å, and one In atom has moved 1.5 Å away from it.", "At a charge of −1 it or the atoms near it can rearrange, but the best such structure that was found misses being stable by 0.10 eV where it comes nearest: it has 5 Te at 2.87 to 3.04 Å, and 2 In atoms have moved 0.7 to 0.8 Å away from it.", "These energies put the crystal 69 meV per atom above its competing phases of other formulas, so it is taken as level with them, which narrows the chemical potentials' range or fixes them. From its element at 0 K, whatever else that would form, it costs 0.64 eV less.", "At a charge of 0 and −1 at least one starting structure didn't settle, or rearranged the whole cell, and is left out.", "These further numbers aren't settled. A state at a charge of 0 isn't counted, since some of the charge is in a band. If it is counted, then by r²SCAN+rVV10's own states, at +3, +2, +1, 0 and −1, (+1/0) lies 0.17 eV inside the conduction band. A carrier in a wide orbital is counted from its band edge there, and moves with it from r²SCAN to HSE06. The energy of so spread an electron depends on the cell. At its one k-point, the perfect crystal's lowest empty level lies 0.32 eV above the conduction-band bottom.", "No growth is in equilibrium with so unstable a crystal. Its own atoms' chemical potentials are on average 0.07 eV higher than those that are used, and one element's may be many times that, which would shift the formation energies, but not the levels.", "At a charge of +2, where it isn't stable, the last carriers may be the band's own, which only so small a cell holds near the defect. Only its likeliest places were calculated, so a lower one may have been missed. With so narrow a gap in r²SCAN the bands are far from parabolic, so the band mass is rough, and so is a shallow level's depth. Only the nearest neighbours are listed, so longer bonds may be left out.", "The remaining notes are on the crystal's structure and ground state.", "Spin–orbit coupling takes the ground state's density of states at the Fermi level from 0.00 to 0.02 per eV per atom."]}, "run_times": {"this_property": ["Our DFT code, r²SCAN single point (20 atoms, 18 k-points): 22 s on 4 vCPUs (AMD EPYC).", "Our DFT code, r²SCAN single point (20 atoms, 70 k-points): 16 s on 16 vCPUs (AMD EPYC).", "Our DFT code, r²SCAN single point with band energies, 4 runs (20 atoms, 40 k-points): from 16 s (bands at 15 k-points) to 37 s (bands at 83 k-points) on 16 vCPUs (AMD EPYC), summing to 91 s.", "Our DFT code, HSE06 single point with band energies, 5 runs (20 atoms, 18 k-points): from 5.8 min (bands at 10 k-points) to 11 min (bands at 6 k-points) on 32 vCPUs, summing to 41 min.", "Our DFT code, r²SCAN single point with band energies (20 atoms, 48 k-points, bands at 4 k-points): 16 s on 16 vCPUs (AMD EPYC).", "Our DFT code, r²SCAN DFPT permittivity and Born charges with their ground state (20 atoms, 15 k-points): 6.9 min on 16 vCPUs (AMD EPYC).", "Our DFT code, r²SCAN DFPT Γ-point phonons with their ground state (20 atoms, 15 k-points): 40 min on 16 vCPUs (AMD EPYC).", "pydefect, finite-size charge corrections, 15 runs: 2 to 4 s each on 4 vCPUs, summing to 43 s.", "Its runs, timed or not, include those on the perfect crystal, and any on an element, but not those behind its hull of competing phases."]}}